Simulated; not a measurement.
{"formula": "Rh3InSnSe2", "space_group": "R-3m", "property": "lattice thermal conductivity", "of": {"temperature_K": 300}, "method": {"name": "the phonons' Boltzmann equation with three-phonon, four-phonon and isotope scattering but none by electrons, and wave-like tunnelling between branches, on forces from r²SCAN", "program": "The DFT code, phono3py 4.13 and FourPhonon 1.3, with our own scripts for the force constants", "known_error": "In our tests near 300 K, some in PBEsol, crystals that were too anharmonic for this method or had imaginary modes came out at 0.3 to 4 times the measured value."}, "notes": ["The crystal is taken as perfectly ordered, and any mixing of its elements on one kind of site, as in a solid solution, would usually lower the conductivity, and greatly if their masses differ widely.", "In r²SCAN the crystal has no gap, or one of under 0.1 eV. Heat that electrons carry, which is most of a good metal's, is left out, and so is their scattering of phonons. In our test, InAs, InSb and black phosphorus, whose calculated gaps are under 0.1 eV, came within 13% of their measured conductivities. Cu, TiC and θ-TaN came within 15% of the lattice's part in published calculations that have that scattering, but W was 4 times as high. Al was about 2 to 3.5 times as high as published even without it. TiN, HfN, TaC and NbC, which were checked for their high values, were 4 to 9 times as high as published lattice parts.", "The supercells' electrons are smeared by 0.2 eV, which weakens any anomaly that comes from the Fermi surface.", "Wavevectors q are in the reciprocal axes of the conventional cell.", "The values leave out spin–orbit coupling."], "caution": "Some of these results are doubtful; see the notes after them.", "values": {"conductivity_W_per_m_K": null}, "structure": {"cell": {"a": 5.733, "c": 13.841}, "sites": [["Rh", "9d", 0.5, 0, 0.5], ["In", "3b", 0, 0, 0.5], ["Sn", "3a", 0, 0, 0], ["Se", "6c", 0, 0, 0.2909]], "relaxed_in": "r²SCAN", "starting_structure": "a calculated one, made by putting other elements into a structure from the Materials Project or the Crystallography Open Database and relaxing it with the learned potential PET-OMat"}, "ground_state": {"method": "r²SCAN", "program": "dft", "energy_above_hull_meV_per_atom": 27, "magnetic_order": "none"}, "notes_on_the_results": {"notes": ["The conductivity isn't settled, since at 300 K the calculated widths of its phonons are on average 10.6% of their frequencies, and we trust this perturbation theory only up to 8%. The fitted force constants give no imaginary phonon.", "The solution itself came to 1.09 W/(m K), as a mean over directions. That and the figures below may be far off, and count as no values. In our tests, crystals that were too anharmonic mostly came out at 0.4 to 0.9 times their measured conductivities, but CuI at 4 times. The force constants were fitted to the forces in 114 randomly displaced supercells, without the long-range forces of Born charges, which need a gap.", "By direction, the solution came to 1.26 W/(m K) in the plane of a and b, and 0.75 along c.", "The heat capacity is 2.10 MJ/(m³ K). In displacements as large as classical thermal motion's, the cubic forces are 18% of the harmonic ones. The strongest bonds set that figure, which says little of a loosely held atom. Over all the modes, most of which carry little heat, the phonons' widths are on average 10.6% of their frequencies. Four-phonon collisions make 20% of the scattering of those that carry the heat.", "Half of the heat is carried by phonons below 48 cm⁻¹, and nine tenths below 196, in a spectrum that reaches 297. Half is carried by free paths of over 4.2 nm, in modes that hold 1.2% of the heat capacity. Half is carried by phonons that are faster than 2.1 km/s, and half by those that live longer than 2.2 ps. These medians follow whichever modes still carry the heat, so more scattering can raise them.", "By frequency, in steps of 25 cm⁻¹ from zero, the shares of the heat are 18, 33, 14, 8, 3, 5, 7, 3, 3 and 3%, with 3% above 250. By branch, counted from the lowest at each wavevector, the first 6 carry 15, 21, 25, 4, 5 and 2%, and the other 15 together 29%.", "These are the 8 modes with the largest shares of the heat on this mesh of 1,815 wavevectors, each with its number of equivalent wavevectors, its frequency, speed and lifetime, and their joint share: branch 3 at q = (1/11, 0, 0), ×6, 28 cm⁻¹, 4.5 km/s, 19 ps, 8.7%; branch 2 at q = (1/11, 0, 0), ×6, 15 cm⁻¹, 2.4 km/s, 33 ps, 4.2%; branch 3 at q = (0, 1/11, 1/5), ×6, 36 cm⁻¹, 4.4 km/s, 9.5 ps, 3.4%; branch 2 at q = (1/11, 0, 1/5), ×6, 21 cm⁻¹, 2.6 km/s, 21 ps, 2.5%; branch 1 at q = (1/11, 0, 0), ×6, 14 cm⁻¹, 2.3 km/s, 18 ps, 2.2%; branch 3 at q = (1/11, 0, 1/5), ×6, 33 cm⁻¹, 4.1 km/s, 6.6 ps, 2.1%; branch 3 at q = (0, 0, 1/5), ×2, 22 cm⁻¹, 4.5 km/s, 14 ps, 1.7%; branch 3 at q = (1/11, 1/11, 0), ×6, 46 cm⁻¹, 4.0 km/s, 5.8 ps, 1.5%. The modes nearest Γ also stand for the longer waves that the mesh misses, so their shares, and those of the lowest frequencies, depend on the mesh. The four-phonon rates are sampled at random, so the lifetime and share of a mode that is scattered mostly that way can be far off.", "It would be 25% higher without four-phonon scattering, 1% higher with one isotope of each element, and the same by relaxation times. Tunnelling between modes gives 20% of it, or 0.22 W/(m K), which is left out of the shares of the heat above. Our own correction for the longest sound waves, which phono3py's mesh samples poorly, gives 10% of the conductivity. In grains of 100 nm, whose walls scatter every phonon, it is 0.95 W/(m K), or 87% as much. That includes 0.22 W/(m K) of tunnelling, which was calculated again with the walls' scattering added to the modes' widths. Of the heat in those grains, tunnelling aside, half is carried below 63 cm⁻¹ and nine tenths below 209, and the lowest three branches carry 53%. With tunnelling, the conductivity within such a grain is 1.10 W/(m K) along a, 1.10 along b and 0.64 along c. Tunnelling isn't calculated again for the mean values without four-phonon scattering and with one isotope of each element, but is held at 0.22 W/(m K).", "By the fitted force constants, the lowest optical mode at Γ is 65 cm⁻¹, with 72% of its kinetic energy on Rh, 15% on Sn and 11% on Se; and the lowest mode of the waves that double the cell, at q = (0, 0, 3/2), is 30 cm⁻¹, with 87% of its kinetic energy on Rh. Under 40 cm⁻¹ the fit can be off by tens of cm⁻¹, and can hide a weak instability. A mode can be low because its atoms are heavy, so these shares needn't show which atom is held most loosely.", "At 300 K its phonons are strongly damped. Heat then also shifts their frequencies, which is left out, and can change the value by a third or more.", "A separate calculation of its harmonic spectrum, by frozen waves, found no imaginary mode at its own wavevectors."]}, "run_times": {"this_property": ["Drawing of randomly displaced supercells: 2 s on 4 vCPUs (AMD EPYC).", "r²SCAN single point, 118 runs: from 14 s (21 atoms, 45 k-points) to 50 s (35 atoms, 72 k-points) on 16 vCPUs (AMD EPYC), summing to 45 min.", "phono3py and FourPhonon, phonon Boltzmann transport with three-phonon scattering and randomly sampled four-phonon processes, after a fit of force constants to given forces (7 atoms, 1,815 three-phonon q-points): 3.5 min on 16 vCPUs (AMD EPYC).", "Together these used 13 vCPU-hours."]}}